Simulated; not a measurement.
{"title": "Si₂Cl₆(g) → Si₂Cl₅* + Cl*, at two bonded surface atoms (bare Ge and bare Ge) on otherwise H-covered Ge(110)", "sort": "dissociative adsorption", "process": "epitaxy on Ge from the vapour, or its doping, pretreatment or contamination", "equation": "Si₂Cl₆(g) → Si₂Cl₅* + Cl*", "surface": "H-covered Ge(110): unreconstructed. Each dangling bond bears H, except at the reacting site. The site is two bonded surface atoms (Ge and Ge), which are bare. What it costs to uncover a site isn't counted. In the equation, * marks a group on the surface.", "molecules": ["hexachlorodisilane"], "series": [{"series": "dissociative adsorption, as the reaction changes (crystal: Ge; face: (110); cover of the other sites: H; at two bonded surface atoms (bare Ge and bare Ge))", "what_changes": "the reaction", "here": "Si₂Cl₆(g) → Si₂Cl₅* + Cl*"}, {"series": "dissociative adsorption, as the crystal changes (reaction: Si₂Cl₆(g) → Si₂Cl₅* + Cl*; face: (110); cover of the other sites: H; site: two bonded surface atoms)", "what_changes": "the crystal", "here": "Ge, at two bonded surface atoms (bare Ge and bare Ge)"}, {"series": "dissociative adsorption, as the face changes (reaction: Si₂Cl₆(g) → Si₂Cl₅* + Cl*; crystal: Ge; cover of the other sites: H)", "what_changes": "the face", "here": "(110), at two bonded surface atoms (bare Ge and bare Ge)"}], "method": {"slab": "The slab has 5 atomic layers, and was built at the bulk's r²SCAN+rVV10 lattice constants. Its lowest layer is held, as is the underside's ending of H. The top's reconstruction and cover were chosen, and weren't tested against others. For this record DFT relaxed all but the 24 held atoms of the slab's 82 (Ge₆₀H₂₂), in a periodic cell of 12.00 by 11.31 Å at 90° (1.36 nm²) that is 30 Å high.", "dft": "Plane-wave PAW DFT in our DFT code, with a cutoff of 510 eV (around which the plane waves fade out), a 2×2 mesh of k-points shifted from Γ by 0.5 and 0.5 of a step, Gaussian smearing of 0.02 eV and a dipole correction. Each gas is one molecule in a box, at the same cutoff. Structures were converged on r²SCAN+rVV10's own forces, to 0.03 eV/Å unless a doubt says otherwise, by our optimiser, in which a learned potential only chooses the next point. Each energy is then a single point with a search for lower electronic states, magnetic ones included. The values in HSE06-D3(BJ), rev-vdW-DF2 and RPBE are such single points on r²SCAN+rVV10's structures, and not those methods' own minima or saddles. RPBE has no dispersion term, so can put a state that dispersion binds, as it does a large adsorbed molecule, far too high.", "search": "Paths were searched with the potential PET-MAD (PET-MAD-S 1.6, learned from r²SCAN without spin), with D3(BJ) added. From 2 choices of reacting atoms it relaxed 111 poses with the bonds half made, tried to climb from 19 of them to saddles, and drove the bonds from 10 other starts, and found 10 paths, repeats included. 3 of the lowest paths were then tried in DFT. The record gives one that runs downhill from the gas if there is one, and otherwise the lowest, preferring those without side reactions. Each saddle has a negative curvature in DFT, and was followed down on both sides. A lower path, or another reaction altogether, may exist. Any barrier between the gas and the path's start wasn't searched for in DFT.", "clusters": "A value “on a cluster” is the slab's in HSE06-D3(BJ), plus the named method's less HSE06-D3(BJ)'s on H12Cl6Ge6Si2, which is cut from each structure around the reacting atoms, with H on its 10 cut bonds. A gas is its own cluster. Those runs are our DFT code's, all-electron and scalar-relativistic, with the functionals in x2c-TZVPPall with added diffuse functions, and with no counterpoise correction. Whatever the cluster leaves out, such as most of a molecule's binding by dispersion, stays the hybrid's. As a test of the cut, the change from r²SCAN+rVV10 to HSE06-D3(BJ) in the barrier differs by 0.03 eV between cluster and slab, or 6% of that value.", "zero_point_terms": "They are harmonic, from the vibrations of 16 atoms at and around the reacting bonds, with all the others held. Each is for r²SCAN+rVV10's own states, and needn't suit a method whose value is between others.", "warnings": "The optimiser's points go through the program's interface for dynamics, which can warn of a trajectory's energy whenever the search jumps to an unrelated structure. A real change of electronic state at a given structure shows against its single point, and is then listed as a doubt."}, "known_errors": ["This sort of step missed our check against measurements. Against 3 measured activation energies of hydrides' and HCl's sticking on Si(001) and Ge(001), with zero-point terms added and the lowest of our mechanisms for each, r²SCAN+rVV10 was off by 0.33 eV on average (98% of their mean size), and too low in each. On the same structures the error was 0.26 eV (77%) in HSE06-D3(BJ), 0.21 eV (62%) in rev-vdW-DF2, 0.19 eV (57%) in RPBE. An apparent activation energy of sticking is only a rough measure of the saddle's energy from the gas.", "In 94 random steps of this kind, a second search with two to four times the tries found a path more than 0.1 eV lower, or one with no barrier, in 6, where barriers averaged 1.0 eV. Six slower ones hadn't ended, and neither search can find a mechanism that wasn't among its routes.", "On our structures, mostly of non-metals, VASP's single points repeated 133 of r²SCAN+rVV10's barriers to 0.008 eV on average (1% of their mean size), and 159 reaction energies to 0.012 eV (1%). A finer k-mesh moved such values by under 0.01 eV on average (under 1%), and by 0.17 eV at most.", "Energies are electronic ones, extrapolated to no smearing, with no zero-point, thermal or entropy terms and no spin–orbit coupling. They hold for this slab and coverage, and the slab's size wasn't varied for this case."], "reacting_bonds": {"site_and_mechanism": "Si₂Cl₅ goes to a surface Ge atom and Cl to the other", "bonds_to_form": ["Si84–Ge4", "Cl85–Ge8"], "bonds_to_break": ["Si84–Cl85"]}, "outcome": "One saddle was found on the path.", "values": [{"quantity": "barrier", "definition": "The energy of the saddle less that of the adsorbed complex. The path itself starts 0.04 eV above the latter, and no barrier between those two was calculated.", "eV": {"r²SCAN+rVV10": 0.51, "HSE06-D3(BJ)": 0.53, "rev-vdW-DF2": 0.57, "RPBE": 0.67, "ωB97M-V on a cluster": 0.58}, "agreement": "The slab's 3 methods with dispersion span 0.06 eV, or 12% of r²SCAN+rVV10's value.", "zero_point_term_to_add_eV": {"r²SCAN+rVV10": 0.0}}, {"quantity": "saddle's energy from the gas", "definition": "The energy of the saddle less that of the reactants apart. It's negative where the saddle lies below the gas's level.", "eV": {"r²SCAN+rVV10": 0.06, "HSE06-D3(BJ)": -0.13, "rev-vdW-DF2": 0.15, "RPBE": 1.03, "ωB97M-V on a cluster": -0.03}, "agreement": "The slab's 3 methods with dispersion disagree on the sign, and span 0.28 eV. RPBE, without dispersion, has the same sign as r²SCAN+rVV10. ωB97M-V on a cluster has the opposite sign to r²SCAN+rVV10.", "zero_point_term_to_add_eV": {"r²SCAN+rVV10": 0.01}}, {"quantity": "reverse barrier", "definition": "The energy of the saddle less that of the path's end.", "eV": {"r²SCAN+rVV10": 1.51, "HSE06-D3(BJ)": 1.66, "rev-vdW-DF2": 1.28, "RPBE": 1.02, "ωB97M-V on a cluster": 1.63}, "agreement": "The slab's 3 methods with dispersion span 0.38 eV, or 25% of r²SCAN+rVV10's value.", "zero_point_term_to_add_eV": {"r²SCAN+rVV10": -0.02}}, {"quantity": "largest rise", "definition": "Each method's own largest rise from one state to a later one, between the reactants and the products, among the states that it calculated. In r²SCAN+rVV10 it's from the adsorbed complex to the saddle.", "eV": {"r²SCAN+rVV10": 0.51, "HSE06-D3(BJ)": 0.53, "rev-vdW-DF2": 0.57, "RPBE": 1.03, "ωB97M-V on a cluster": 0.58}, "agreement": "The slab's 3 methods with dispersion span 0.06 eV, or 12% of r²SCAN+rVV10's value.", "zero_point_term_to_add_eV": {"r²SCAN+rVV10": 0.0}}, {"quantity": "adsorption energy", "definition": "The energy of the adsorbed complex less that of the reactants apart. It's negative where the gas binds, before it reacts. Only places near the reacting sites were searched.", "eV": {"r²SCAN+rVV10": -0.45, "HSE06-D3(BJ)": -0.66, "rev-vdW-DF2": -0.42, "RPBE": 0.36, "ωB97M-V on a cluster": -0.61}, "agreement": "The slab's 3 methods with dispersion agree on the sign, and span 0.24 eV, or 53% of r²SCAN+rVV10's value. RPBE, without dispersion, has the opposite sign to r²SCAN+rVV10.", "zero_point_term_to_add_eV": {"r²SCAN+rVV10": 0.01}}, {"quantity": "reaction energy", "definition": "The energy of the path's end less that of the reactants apart. It's negative where the step releases energy. The product is the minimum in which this path ends, and may not be the lowest.", "eV": {"r²SCAN+rVV10": -1.45, "HSE06-D3(BJ)": -1.79, "rev-vdW-DF2": -1.13, "RPBE": 0.01, "ωB97M-V on a cluster": -1.67}, "agreement": "The slab's 3 methods with dispersion agree on the sign, and span 0.66 eV, or 46% of r²SCAN+rVV10's value.", "zero_point_term_to_add_eV": {"r²SCAN+rVV10": 0.03}}, {"quantity": "reaction energy to the lowest product found", "definition": "The same equation's energy, to the lowest product of a separate search over sites and conformers, which a learned potential proposed and DFT relaxed. No path to that product was calculated. This case's series take this value. Its route or site, before it relaxed: Si₂Cl₅ goes to a surface Ge atom and Cl to the other. In it Ge4 is bonded to Cl85, Ge16, Ge7 and Ge8; Ge8 is bonded to Si84, Ge5, Ge4 and Ge20; Si84 is bonded to Cl86, Cl87, Si83 and Ge8; Cl85 is bonded to Ge4.", "eV": {"r²SCAN+rVV10": -1.59, "HSE06-D3(BJ)": -1.91, "rev-vdW-DF2": -1.27, "RPBE": -0.08}, "agreement": "The slab's 3 methods with dispersion agree on the sign, and span 0.64 eV, or 40% of r²SCAN+rVV10's value. RPBE, without dispersion, has the same sign as r²SCAN+rVV10."}], "rate_constants": {"about": "log₁₀ of rates in s⁻¹ over one saddle at one site, by harmonic transition-state theory. Each takes its method's energies, and r²SCAN+rVV10's quantum vibrations of the atoms that the zero-point terms cover, with those under 50 cm⁻¹ raised to that. The spread is that of the methods with dispersion. It isn't the whole error, since tunnelling, other paths, anharmonic motion and the other atoms' entropy are left out. None is given where a barrier is too low for the theory, or from a molecule that the method binds by under 3kT. They haven't been checked against measurements, and aren't rates of growth or etching.", "tables": [{"of": "From the gas over the saddle. It's for a free site and an ideal gas at 1 Torr, and holds while adsorbed molecules mostly desorb again. None is given where they would mostly fill the site.", "rates": [{"celsius": 300, "log10_per_second": {"r²SCAN+rVV10": -1.2, "HSE06-D3(BJ)": 0.4, "rev-vdW-DF2": -2.0, "RPBE": -9.8, "ωB97M-V on a cluster": -0.4}, "spread_in_decades": 2.4}, {"celsius": 400, "log10_per_second": {"r²SCAN+rVV10": -1.0, "HSE06-D3(BJ)": 0.4, "rev-vdW-DF2": -1.7, "RPBE": -8.3, "ωB97M-V on a cluster": -0.3}, "spread_in_decades": 2.1}, {"celsius": 500, "log10_per_second": {"r²SCAN+rVV10": -0.9, "HSE06-D3(BJ)": 0.4, "rev-vdW-DF2": -1.4, "RPBE": -7.2, "ωB97M-V on a cluster": -0.2}, "spread_in_decades": 1.8}]}, {"of": "From the adsorbed complex over the saddle. The molecule can desorb instead, so this doesn't rank gases by how readily they react.", "rates": [{"celsius": 300, "log10_per_second": {"r²SCAN+rVV10": 7.5, "HSE06-D3(BJ)": 7.3, "rev-vdW-DF2": 7.0, "RPBE": null, "ωB97M-V on a cluster": 6.9}, "spread_in_decades": 0.6}, {"celsius": 400, "log10_per_second": {"r²SCAN+rVV10": 8.1, "HSE06-D3(BJ)": 8.0, "rev-vdW-DF2": 7.7, "RPBE": null, "ωB97M-V on a cluster": 7.6}, "spread_in_decades": 0.5}, {"celsius": 500, "log10_per_second": {"r²SCAN+rVV10": 8.6, "HSE06-D3(BJ)": 8.5, "rev-vdW-DF2": 8.3, "RPBE": null, "ωB97M-V on a cluster": 8.2}, "spread_in_decades": 0.4}]}, {"of": "Backwards from the path's end over the saddle.", "rates": [{"celsius": 300, "log10_per_second": {"r²SCAN+rVV10": -0.3, "HSE06-D3(BJ)": -1.6, "rev-vdW-DF2": 1.8, "RPBE": 4.0, "ωB97M-V on a cluster": -1.3}, "spread_in_decades": 3.4}, {"celsius": 400, "log10_per_second": {"r²SCAN+rVV10": 1.7, "HSE06-D3(BJ)": 0.6, "rev-vdW-DF2": 3.4, "RPBE": 5.4, "ωB97M-V on a cluster": 0.8}, "spread_in_decades": 2.8}, {"celsius": 500, "log10_per_second": {"r²SCAN+rVV10": 3.1, "HSE06-D3(BJ)": 2.2, "rev-vdW-DF2": 4.7, "RPBE": 6.4, "ωB97M-V on a cluster": 2.4}, "spread_in_decades": 2.5}]}]}, "states": {"about": "All of these are r²SCAN+rVV10's, unless a key names another method. An atom's number is its place in the cell, and a bonded neighbour is any atom within about 1.3 times the sum of the covalent radii, which at a saddle can be a mere contact. Energies count from the surface before the step, with any arriving gas far away. An imaginary wavenumber is from DFT's curvature along a direction that the optimiser's model gave, so its size is a lower limit. Stiff vibrations are the harmonic ones above 1300 cm⁻¹, of the atoms around the reacting bonds alone. Bader's charges are left out where their basins were doubtful, and on a slab with covalent bonds between like atoms, where their signs can mislead. Löwdin's are on another scale, and are too positive by the electrons that their orbitals miss, as their mean shows. A slab's gap and edges are those of the whole thin slab at its k-points, surface states and underside included, so they aren't the material's own. Those points omit Γ, so they can overstate even the slab's gap, and serve only to compare states. Where a molecule has no bound empty level, its LUMO is a state of its box. The dipole is the whole cell's, and is positive where its positive end is on top.", "in_order": [{"state": "the surface before the step", "is": "a minimum", "stiff_vibrations_per_cm": [2016, 2044], "bonded_neighbours_Å": {"Ge4": "Ge8 2.43, Ge7 2.43, Ge16 2.43", "Ge8": "Ge4 2.43, Ge5 2.50, Ge20 2.57"}, "loewdin_charges_e": {"Ge4": 0.18, "Ge8": -0.08, "mean of all atoms": 0.03}, "gap_eV": {"r²SCAN+rVV10": 0.98, "HSE06-D3(BJ)": 1.33}, "band_edges_from_the_vacuum_eV": {"r²SCAN+rVV10": {"highest_filled": -5.0, "lowest_empty": -4.02}, "HSE06-D3(BJ)": {"highest_filled": -5.14, "lowest_empty": -3.81}}, "dipole_e_Å": -0.06}, {"state": "the arriving gas", "is": "a molecule of Si₂Cl₆", "lengths_Å": {"Si84–Cl85": 2.03}, "bonded_neighbours_Å": {"Si84": "Cl85 2.03, Cl86 2.03, Cl87 2.03, Si83 2.33", "Cl85": "Si84 2.03"}, "loewdin_charges_e": {"Si84": 0.91, "Cl85": -0.2, "mean of all atoms": 0.08}, "homo_lumo_gap_eV": {"r²SCAN+rVV10": 6.07, "HSE06-D3(BJ)": 6.81}}, {"state": "the adsorbed complex", "is": "a minimum off the path, the lowest that was found with the gas whole, which may lie at another site", "energy_eV": -0.45, "lengths_Å": {"Si84–Cl85": 2.03, "Cl86–Ge8": 3.33, "Cl86–H81": 3.01}, "stiff_vibrations_per_cm": [2031, 2040], "bonded_neighbours_Å": {"Ge8": "Ge4 2.43, Ge5 2.44, Ge20 2.44", "H81": "Ge11 1.54", "Si84": "Cl85 2.03, Cl87 2.03, Cl86 2.05, Si83 2.34", "Cl85": "Si84 2.03", "Cl86": "Si84 2.05"}, "loewdin_charges_e": {"Ge8": 0.18, "H81": -0.03, "Si84": 0.89, "Cl85": -0.19, "Cl86": -0.19, "mean of all atoms": 0.03}, "gap_eV": {"r²SCAN+rVV10": 1.03, "HSE06-D3(BJ)": 1.37}, "dipole_e_Å": 0.04}, {"state": "the path's start", "is": "a minimum", "energy_eV": -0.41, "lengths_Å": {"Si84–Ge4": 4.36, "Cl85–Ge8": 3.11, "Si84–Cl85": 2.05}}, {"state": "the saddle", "is": "a saddle", "energy_eV": 0.06, "lengths_Å": {"Si84–Ge4": 3.04, "Cl85–Ge8": 2.66, "Si84–Cl85": 2.18}, "angles_deg": {"Cl85–Si84–Ge4": 77, "Si84–Cl85–Ge8": 103}, "imaginary_wavenumber_per_cm": 91, "stiff_vibrations_per_cm": [2033, 2069], "bonded_neighbours_Å": {"Ge4": "Ge8 2.43, Ge7 2.48, Ge16 2.50", "Ge8": "Ge4 2.43, Ge20 2.43, Ge5 2.44, Cl85 2.66", "Si84": "Cl86 2.05, Cl87 2.06, Cl85 2.18, Si83 2.34", "Cl85": "Si84 2.18, Ge8 2.66"}, "loewdin_charges_e": {"Ge4": -0.14, "Ge8": 0.23, "Si84": 0.8, "Cl85": -0.14, "mean of all atoms": 0.03}, "gap_eV": {"r²SCAN+rVV10": 1.41, "HSE06-D3(BJ)": 1.79}, "dipole_e_Å": -0.32}, {"state": "the path's end", "is": "a minimum", "energy_eV": -1.45, "lengths_Å": {"Si84–Ge4": 2.43, "Cl85–Ge8": 2.21, "Si84–Cl85": 3.93}, "stiff_vibrations_per_cm": [2065, 2077], "bonded_neighbours_Å": {"Ge4": "Si84 2.43, Ge8 2.44, Ge7 2.45, Ge16 2.51", "Ge8": "Cl85 2.21, Ge20 2.43, Ge5 2.43, Ge4 2.44", "Si84": "Cl86 2.06, Cl87 2.06, Si83 2.39, Ge4 2.43", "Cl85": "Ge8 2.21"}, "loewdin_charges_e": {"Ge4": -0.05, "Ge8": 0.29, "Si84": 0.63, "Cl85": -0.27, "mean of all atoms": 0.03}, "gap_eV": {"r²SCAN+rVV10": 1.94, "HSE06-D3(BJ)": 2.33}, "dipole_e_Å": -0.45}]}, "structures": {"about": "Positions in Å of the reacting groups and the atoms that hold them, with the vacuum along +z. The slab is periodic in its plane, so two bonded atoms may be printed a cell apart. The minima and saddles are r²SCAN+rVV10's.", "the path's start": "Ge4 1.90 3.94 15.65; Ge5 5.96 4.23 15.14; Ge7 0.06 5.58 15.20; Ge8 3.78 5.27 14.86; Ge16 2.05 2.91 13.32; Ge20 3.97 7.08 13.23; Si83 4.46 7.29 20.83; Si84 3.62 6.08 19.03; Cl85 4.25 7.07 17.35; Cl86 4.38 4.19 19.02; Cl87 1.60 6.03 19.07; Cl88 3.88 6.43 22.58; Cl89 6.49 7.31 20.71; Cl90 3.74 9.19 20.72", "the saddle": "Ge4 1.96 4.04 15.50; Ge5 6.04 4.26 15.16; Ge7 0.08 5.62 15.17; Ge8 3.89 5.37 14.87; Ge16 1.99 2.83 13.31; Ge20 4.01 7.14 13.20; Si83 3.22 5.58 20.47; Si84 2.67 4.67 18.39; Cl85 3.52 6.36 17.31; Cl86 3.77 2.94 18.41; Cl87 0.63 4.50 18.61; Cl88 2.61 4.32 21.95; Cl89 5.24 5.84 20.61; Cl90 2.30 7.39 20.72", "the path's end": "Ge4 1.98 4.33 15.35; Ge5 6.03 4.24 15.17; Ge7 -0.05 5.69 15.19; Ge8 4.03 5.62 15.07; Ge16 2.00 2.81 13.34; Ge20 4.01 7.11 13.15; Si83 2.04 5.48 19.39; Si84 1.98 3.79 17.71; Cl85 4.13 6.95 16.83; Cl86 3.53 2.58 18.33; Cl87 0.20 2.84 18.15; Cl88 0.99 4.71 20.97; Cl89 3.94 5.81 20.06; Cl90 1.17 7.25 18.89"}, "run_times": ["relaxations with the learned potential PET-MAD and D3(BJ) (82 atoms): 18 s on 8 vCPUs (Intel Xeon).", "search for the step's paths with the learned potential PET-MAD and D3(BJ) (90 atoms): 2,215 s on 16 vCPUs (AMD EPYC).", "r²SCAN+rVV10 relaxation in our DFT code, with the learned potential PET-MAD choosing the steps, 7 runs (82 to 90 atoms): 74 to 188 s each on 16 vCPUs (AMD EPYC, Intel Xeon).", "r²SCAN+rVV10 single point in our DFT code, with a search for lower electronic states, 10 runs (82 to 90 atoms): 157 to 518 s each on 16 vCPUs (AMD EPYC, Intel Xeon).", "r²SCAN+rVV10 relaxation of a molecule in our DFT code, with the learned potential PET-MAD choosing the steps (8 atoms): 15 s on 8 vCPUs (AMD EPYC).", "r²SCAN+rVV10 single point of a molecule in our DFT code, with a search for lower electronic states (8 atoms): 18 s on 8 vCPUs (AMD EPYC).", "r²SCAN+rVV10 search for saddles and their ends in our DFT code, with the learned potential PET-MAD choosing the steps (90 atoms): 2,276 s on 16 vCPUs (Intel Xeon).", "search for the lowest product with the learned potential PET-MAD and D3(BJ) (90 atoms): 210 s on 16 vCPUs (AMD EPYC).", "rev-vdW-DF2 single point in our DFT code, with a search for lower electronic states, 2 runs (82 to 90 atoms): 92 to 162 s each on 16 vCPUs (AMD EPYC, Intel Xeon).", "RPBE single point in our DFT code, with a search for lower electronic states, 2 runs (82 to 90 atoms): 80 to 255 s each on 16 vCPUs (AMD EPYC, Intel Xeon).", "HSE06-D3(BJ) single point in our DFT code, with a search for lower electronic states (90 atoms): 28 s on one H100.", "ωB97M-V single point in our DFT code, with a search for lower electronic states (90 atoms): 79 s on one H100.", "rev-vdW-DF2 single point of a molecule in our DFT code, with a search for lower electronic states (8 atoms): 18 s on 8 vCPUs (AMD EPYC).", "RPBE single point of a molecule in our DFT code, with a search for lower electronic states (8 atoms): 8 s on 8 vCPUs (AMD EPYC).", "HSE06-D3(BJ) single point of a molecule in our DFT code, with a search for lower electronic states (8 atoms): 22 s on 8 vCPUs (AMD EPYC).", "HSE06-D3(BJ) single point in our DFT code, with a search for lower electronic states (82 atoms): 1,764 s on 16 vCPUs (AMD EPYC 9755).", "rev-vdW-DF2 single points on 3 structures in our DFT code, with a search for lower electronic states (90 atoms): 300 s on 16 vCPUs (AMD EPYC).", "RPBE single points on 3 structures in our DFT code, with a search for lower electronic states (90 atoms): 428 s on 16 vCPUs (Intel Xeon).", "HSE06-D3(BJ) single points on 3 structures in our DFT code, with a search for lower electronic states (90 atoms): 83 s on one H100.", "r²SCAN+rVV10 force constants by finite differences in our DFT code, 4 runs (82 to 90 atoms): 824 to 3,032 s each on 16 vCPUs (AMD EPYC, Intel Xeon 6975P-C).", "r²SCAN+rVV10 force constants by finite differences in our DFT code (8 atoms): 120 s on 8 vCPUs (AMD EPYC).", "single points of a molecule or a capped cluster in HSE06-D3(BJ), ωB97M-V, r²SCAN+rVV10, in a triple-zeta basis, in our DFT code, 2 runs (8 to 18 atoms): 12 to 34 s each on 8 vCPUs (AMD EPYC 9755, Intel Xeon).", "single points of a molecule or a capped cluster in HSE06-D3(BJ), ωB97M-V, r²SCAN+rVV10, in a triple-zeta basis, in our DFT code, 3 runs (26 atoms): 34 to 53 s each on 16 vCPUs (AMD EPYC, Intel Xeon)."]}